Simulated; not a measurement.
{"material": "amorphous Al₆₄Hf₃₆ oxide", "family": "amorphous high-κ oxides", "design": {"base": "Hf", "second": "Al", "second_percent": 64, "third": null, "third_percent": 0, "fourth": null, "fourth_percent": 0, "nitrogen": 0}, "nominal_atomic_percent": {"Al": 23.88, "Hf": 13.43, "O": 62.69}, "method": "One cell of this glass, which learned potentials quenched from the melt and DFT then relaxed. One cell's values scatter about the glass's. Springs kept the hot anions from pairing. So fast a quench leaves more disorder than a real glass has, and the composition may really crystallise or unmix. VASP then calculated the cells in r²SCAN+rVV10 at one k-point, without spin. A cell counts as relaxed if no force is over 0.15 eV/Å. A learned potential proposes how the ions follow a strain or a field, and directions in which it slides are pinned. That can leave one cell's modulus a fifth too high. The moduli are Voigt's averages, an upper bound. Neighbours are counted within 1.32 times the cation's usual distance to its three nearest anions, and their means are over the cations. The mean bond length averages each kind of bond's median. The formation energy is from the elements' crystals and molecules, whose runs had their own cutoff and k-meshes, with no correction. The electrons' responses are plain r²SCAN's. The spectrum is of independent electrons on a finer mesh, with the empty bands raised by HSE06's shift. Tauc's line is fitted where α is 30,000 to 200,000 per cm, and no gap is given where it ends well below the cells' lowest transitions. The index is at 633 nm, from ε∞ in a finite field, with that spectrum's dispersion.", "check_against_measurements": {"summary": "Against measurements on dense films and bulk glasses of oxides and oxynitrides, this method's mean error, and its root-mean-square error in a change, were: density 1% low and 5% (45 cases); Young's modulus 18% low and 21% (29 cases); index 1% high and 3% (34 cases); dielectric constant κ 3% low and 37% (76 cases); Tauc gap 13% low and 23% (31 cases, and 1 with no value). Over amorphous materials of all sorts, they were 1% high and 2% for 50 bond lengths, and 1% high and 13% for 53 coordination numbers. No formation energy or thermal conductivity was compared.", "properties": {"density": {"bar": "met", "least_change_taken_as_resolved": "12%"}, "Young's modulus": {"bar": "missed, with an error in a change of 21% (23% among films), against a bar of 11% and 64% for predicting no change", "least_change_taken_as_resolved": "26%"}, "refractive index": {"bar": "missed, with an error in a change of 4.1% among films, against a bar of 3.5% and 19% for predicting no change", "least_change_taken_as_resolved": "7%"}, "dielectric constant κ": {"bar": "missed, with an error in a change of 37% (45% among films), against a bar of 15% and 90% for predicting no change", "least_change_taken_as_resolved": "57%"}, "Tauc gap": {"bar": "missed, with an error in a change of 23%, against a bar of 9% and 39% for predicting no change", "least_change_taken_as_resolved": "26%"}, "mean bond length": {"bar": "missed, with an error in a change of 2.7% among films, against a bar of 2% and 22% for predicting no change", "least_change_taken_as_resolved": "4%"}, "mean coordination number": {"bar": "missed, with an error in a change of 13% (15% among films), against a bar of 10% and 69% for predicting no change", "least_change_taken_as_resolved": "17%"}}}, "atoms_in_the_cell": {"Al": 24, "Hf": 13, "O": 62}, "density_g_per_cm3": 5.826, "youngs_modulus_gpa": 128.709, "mean_coordination": 5.351, "mean_bond_length_angstrom": 1.951, "formation_energy_ev_per_atom": -3.382, "bulk_modulus_gpa": 118.491, "shear_modulus_gpa": 48.792, "failures": [], "structure_from_the_learned_potential": {"cubic_cell_side_angstrom": 10.423, "positions_angstrom": {"Al": [[4.837, 0.125, 6.38], [2.707, 8.016, 3.71], [4.192, 8.181, 8.037], [7.57, 6.41, 3.235], [6.213, 1.546, 4.206], [5.475, 1.481, 1.117], [9.052, 9.37, 1.454], [2.001, 3.24, 4.311], [3.322, 10.39, 10.118], [8.43, 1.427, 2.135], [6.098, 1.453, 8.816], [7.613, 9.319, 5.245], [8.11, 2.95, 10.009], [1.53, 6.391, 8.46], [5.302, 7.164, 4.646], [2.634, 2.595, 1.714], [7.297, 8.794, 7.818], [5.586, 3.072, 6.209], [8.669, 4.567, 1.579], [3.468, 0.387, 3.448], [3.008, 5.672, 2.775], [5.745, 6.001, 7.816], [0.81, 4.782, 0.092], [9.987, 8.66, 9.309]], "Hf": [[5.766, 4.124, 2.689], [9.071, 3.397, 4.804], [8.923, 4.493, 7.917], [8.819, 1.252, 7.456], [3.283, 5.488, 6.245], [3.949, 6.772, 0.222], [0.646, 1.317, 10.187], [10.1, 6.98, 5.625], [7.147, 6.68, 10.225], [0.209, 0.091, 4.469], [6.185, 9.084, 2.444], [1.466, 9.896, 7.278], [0.111, 7.286, 2.371]], "O": [[9.607, 2.92, 6.713], [7.463, 2.847, 8.212], [9.834, 0.554, 1.092], [1.218, 0.933, 6.015], [6.235, 9.487, 6.4], [5.248, 3.204, 4.402], [5.369, 5.748, 9.651], [5.642, 7.82, 0.913], [6.974, 10.384, 3.96], [1.386, 3.149, 0.445], [8.318, 8.177, 9.25], [4.961, 6.97, 6.367], [4.399, 2.829, 1.583], [3.524, 8.647, 9.724], [1.367, 6.092, 6.631], [3.537, 9.49, 7.028], [5.084, 4.537, 7.029], [1.142, 7.156, 4.097], [6.036, 5.725, 3.958], [4.479, 8.443, 3.689], [8.385, 8.11, 6.423], [10.238, 5.44, 1.435], [2.114, 5.909, 10.206], [0.212, 5.161, 8.856], [8.935, 0.122, 5.779], [0.505, 8.885, 5.816], [9.231, 6.623, 3.806], [7.45, 5.878, 8.12], [8.829, 2.877, 1.223], [2.16, 9.678, 3.777], [0.418, 3.853, 4.402], [3.342, 6.592, 8.148], [3.467, 6.319, 4.385], [2.364, 4.116, 2.766], [7.107, 5.531, 1.599], [10.376, 8.454, 0.583], [7.525, 10.336, 1.467], [6.929, 7.943, 4.098], [4.594, 0.751, 4.779], [8.34, 4.743, 10.101], [2.418, 0.883, 0.946], [5.127, 1.647, 7.28], [9.04, 5.265, 6.075], [2.337, 1.771, 3.372], [2.915, 3.689, 5.698], [2.424, 7.215, 2.054], [4.88, 0.691, 9.941], [6.675, 2.118, 2.537], [6.59, 2.232, 10.381], [9.385, 1.604, 3.653], [10.118, 10.323, 8.546], [8.069, 4.356, 3.317], [2.101, 0.516, 8.945], [9.65, 2.405, 9.204], [7.159, 2.311, 5.594], [4.411, 5.498, 1.789], [9.863, 9.175, 3.08], [5.888, 7.887, 8.497], [0.879, 8.025, 8.378], [8.128, 7.753, 1.687], [7.32, 0.184, 8.379], [4.751, 0.149, 2.16]]}}, "structure_relaxed_by_dft": {"cubic_cell_side_angstrom": 10.412, "positions_angstrom": {"Al": [[4.835, 0.121, 6.373], [2.699, 8.009, 3.706], [4.192, 8.161, 8.017], [7.555, 6.353, 3.28], [6.214, 1.539, 4.193], [5.48, 1.468, 1.11], [9.034, 9.364, 1.437], [2.005, 3.224, 4.315], [3.317, 10.38, 10.102], [8.42, 1.429, 2.128], [6.097, 1.467, 8.806], [7.607, 9.301, 5.239], [8.11, 2.953, 10.002], [1.531, 6.38, 8.452], [5.284, 7.155, 4.649], [2.627, 2.593, 1.711], [7.288, 8.781, 7.814], [5.559, 3.066, 6.187], [8.655, 4.577, 1.574], [3.471, 0.376, 3.442], [2.992, 5.667, 2.774], [5.748, 5.985, 7.82], [0.8, 4.777, 0.094], [9.987, 8.658, 9.292]], "Hf": [[5.742, 4.117, 2.67], [9.055, 3.401, 4.808], [8.916, 4.486, 7.91], [8.811, 1.248, 7.451], [3.288, 5.476, 6.244], [3.945, 6.758, 0.212], [0.651, 1.318, 10.174], [10.097, 6.97, 5.621], [7.137, 6.69, 10.225], [0.198, 0.088, 4.461], [6.182, 9.061, 2.446], [1.468, 9.892, 7.262], [0.107, 7.29, 2.364]], "O": [[9.595, 2.912, 6.702], [7.457, 2.845, 8.206], [9.808, 0.557, 1.078], [1.205, 0.945, 6.006], [6.231, 9.472, 6.397], [5.233, 3.193, 4.384], [5.374, 5.726, 9.643], [5.626, 7.803, 0.922], [6.974, 10.364, 3.953], [1.381, 3.146, 0.446], [8.316, 8.178, 9.245], [4.95, 6.971, 6.377], [4.394, 2.814, 1.567], [3.523, 8.641, 9.71], [1.371, 6.082, 6.627], [3.535, 9.476, 7.017], [5.093, 4.534, 7.017], [1.139, 7.146, 4.09], [5.998, 5.706, 3.967], [4.473, 8.436, 3.687], [8.384, 8.1, 6.421], [10.224, 5.444, 1.435], [2.106, 5.898, 10.193], [0.207, 5.166, 8.844], [8.92, 0.118, 5.771], [0.509, 8.876, 5.801], [9.218, 6.638, 3.806], [7.454, 5.881, 8.111], [8.824, 2.887, 1.23], [2.154, 9.668, 3.776], [0.424, 3.843, 4.407], [3.344, 6.575, 8.156], [3.456, 6.311, 4.387], [2.362, 4.104, 2.768], [7.084, 5.528, 1.6], [10.383, 8.459, 0.576], [7.502, 10.331, 1.46], [6.915, 7.916, 4.1], [4.599, 0.74, 4.769], [8.331, 4.75, 10.094], [2.405, 0.879, 0.944], [5.123, 1.645, 7.269], [9.019, 5.257, 6.058], [2.349, 1.764, 3.369], [2.926, 3.672, 5.702], [2.424, 7.214, 2.047], [4.874, 0.697, 9.92], [6.672, 2.116, 2.533], [6.596, 2.228, 10.374], [9.374, 1.608, 3.648], [10.113, 10.315, 8.53], [8.058, 4.382, 3.321], [2.102, 0.522, 8.928], [9.647, 2.417, 9.19], [7.152, 2.318, 5.581], [4.395, 5.485, 1.784], [9.834, 9.175, 3.07], [5.886, 7.876, 8.505], [0.883, 8.018, 8.358], [8.126, 7.75, 1.664], [7.312, 0.183, 8.371], [4.751, 0.145, 2.155]]}}, "run_times": ["melt and quench on the learned potential PET-MAD-S 1.6, 6 runs (99 to 102 atoms): 6,459 to 9,044 s each on 4 vCPUs (AMD EPYC).", "r²SCAN+rVV10 relaxation in VASP, 6 runs (99 to 102 atoms): 198 to 369 s each on 16 vCPUs (AMD EPYC, Intel Xeon).", "r²SCAN response to a field in VASP, 4 runs (99 to 102 atoms): 593 to 1,551 s each on 16 vCPUs (AMD EPYC, Intel Xeon).", "r²SCAN+rVV10 force constants in VASP, 4 runs (99 to 102 atoms): 431 to 593 s each on 16 vCPUs (AMD EPYC, Intel Xeon).", "r²SCAN+rVV10 elastic constants in VASP, 6 runs (99 to 102 atoms): 603 to 1,334 s each on 16 vCPUs (AMD EPYC, Intel Xeon).", "HSE06 levels in VASP, 4 runs (99 to 102 atoms): 114 to 205 s each on 16 vCPUs (AMD EPYC).", "r²SCAN optical spectrum in VASP, 4 runs (99 to 102 atoms): 380 to 662 s each on 16 vCPUs (AMD EPYC, Intel Xeon)."]}